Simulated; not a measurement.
{"material": "amorphous As₁₅In₉Se₇₆", "family": "selector and phase-change alloys", "design": {"base": "Se", "second": "As", "second_percent": 15, "third": "In", "third_percent": 9, "fourth": null, "fourth_percent": 0}, "nominal_atomic_percent": {"As": 15.0, "In": 9.0, "Se": 76.0}, "method": "A learned potential (a NEP) made 4 melts of about 100 atoms at 1400 K. The DFT code then cooled them on r²SCAN+rVV10's own forces, from 1200 to 300 K at 14 K/ps under 0.3 GPa, at Γ, with large-core PAW datasets, a cutoff of 300 eV, a smearing of 0.15 eV, steps of 10 fs and a loose convergence of the electrons. It then relaxed the atoms and the volume at 0 K, with its usual datasets. The load was chosen to bring six trial glasses near their measured densities when a learned potential cooled them. So fast a quench leaves more disorder than a real glass has, and the composition may really crystallise or unmix. The DFT code calculated the cells in r²SCAN+rVV10 at Γ, without spin. A cell counts as relaxed if no force is over 0.15 eV/Å. A learned potential proposes how the ions follow a strain or a field, and directions in which it slides are pinned. That can leave one cell's modulus a fifth too high. The moduli are Voigt's averages, an upper bound. Neighbours are counted within 0.4 Å of the sum of their covalent radii but not across four-membered rings, and their means are over the atoms. The mean bond length averages each kind of bond's median. The formation energy is from the elements' crystals, in the same build and at the same cutoff but on their own k-meshes, with no correction. The electrons' responses are plain r²SCAN's. ε∞ and the Born charges are by perturbation theory, on a shifted 2×2×2 mesh. The spectrum is the DFT code's, of independent electrons on a 2×2×2 mesh, with the empty bands raised by HSE06's shift. Tauc's line is fitted where α is 100,000 to 400,000 per cm. The index is at 1550 nm, from that spectrum alone. The index leaves out the defects' absorption, below the Tauc gap or under 0.25 eV in r²SCAN. From that cut up to the foot of the range of Tauc's fit, or to 0.2 eV above the cut if that is higher, ε₂ is capped by a curve of Tauc's form, (1 − cut/E)², which is scaled to meet the spectrum there, so that ε₂ falls to zero with no step. That shape is a choice. The index's standard error holds the cut and the cap still. A nearly gapless cell's index can be a fifth from the others'. In plain r²SCAN the mean gap of the cells is 0.81 eV at Γ, but 0.73 eV on the spectrum's mesh, so a gap at Γ can overstate a cell's band gap.", "check_against_measurements": "None of these values has been checked against measurements.", "density_g_per_cm3": {"mean": 4.564, "standard_error": 0.035, "cells": 4}, "youngs_modulus_gpa": null, "refractive_index": {"mean": 2.784, "standard_error": 0.015, "cells": 4}, "static_dielectric_constant": {"mean": 11.872, "standard_error": 0.25, "cells": 4}, "tauc_gap_ev": {"mean": 1.442, "standard_error": 0.058, "cells": 4}, "mean_coordination": {"mean": 2.46, "standard_error": 0.008, "cells": 4}, "mean_bond_length_angstrom": {"mean": 2.468, "standard_error": 0.004, "cells": 4}, "formation_energy_ev_per_atom": {"mean": -0.099, "standard_error": 0.003, "cells": 4}, "reuss_lower_bound_on_youngs_modulus_gpa": null, "neighbours": {"As": {"As": {"number": 0.067, "median_distance_angstrom": 2.528}, "Se": {"number": 2.933, "median_distance_angstrom": 2.421}}, "In": {"As": {"number": 0.028, "median_distance_angstrom": 2.661}, "Se": {"number": 4.222, "median_distance_angstrom": 2.636}}, "Se": {"As": {"number": 0.579, "median_distance_angstrom": 2.421}, "In": {"number": 0.5, "median_distance_angstrom": 2.636}, "Se": {"number": 1.059, "median_distance_angstrom": 2.36}}}, "spectrum": {"note": "Near and below the gap it includes the defect states that so fast a quench leaves. There one cell's transition can dominate, and so coarse a mesh can exaggerate it.", "photon_energy_ev": [0.4, 0.9, 1.4, 1.9, 2.4, 2.9, 3.4, 3.9, 4.4], "epsilon_2": [0.0, 0.042, 0.194, 1.366, 4.549, 6.957, 8.48, 8.872, 8.815]}, "each_cells_hse06_gap_between_levels_at_gamma_ev": [0.67, 1.52, 1.596, 1.242], "hse06_shift_of_the_spectrum_ev": 0.518, "each_cells_refractive_index": [2.74, 2.797, 2.803, 2.795], "notes_on_the_results": {"why_null": "Values of youngs_modulus_gpa and reuss_lower_bound_on_youngs_modulus_gpa that aren't known to be sound are left out.", "remarks": ["HSE06's highest filled and lowest empty levels at Γ may be a defect's.", "HSE06's shift is how much further apart it puts the six levels on each side of the gap, on average, than r²SCAN does.", "Tauc's line is fitted to the cells' mean r²SCAN spectrum of independent electrons, raised by HSE06's shift, where α is 100,000 to 400,000 cm⁻¹.", "The cells that have a spectrum have a mean density of 4.564 g/cm³.", "The index depends on the place and the shape of its cut. With a linear ramp from 0.2 eV below the cut to 0.2 eV above it, in place of the cap, it would be 2.789."]}, "run_times": ["melt and quench on a learned NEP in LAMMPS, and an anneal on PET-MAD-S 1.6, of which only 4 hot melts are used here, 6 runs (100 atoms): 958 to 1,358 s each on 4 vCPUs (AMD EPYC).", "r²SCAN+rVV10 dynamics in the DFT code, for one of a quench's four stages, 16 runs (100 atoms): 183 to 263 s each on one H100.", "r²SCAN+rVV10 relaxation, 4 runs (100 atoms): 160 to 814 s each on 8 vCPUs (AMD EPYC, Intel Xeon).", "r²SCAN optical spectrum and HSE06 levels in the DFT code, 4 runs (100 atoms): 139 to 245 s each on 16 vCPUs (AMD EPYC, Intel Xeon).", "r²SCAN+rVV10 elastic constants in the DFT code, with the ions' moves proposed by the learned potential PET-MAD-S 1.6, 4 runs (100 atoms): 182 to 281 s each on 16 vCPUs (AMD EPYC).", "r²SCAN response to a field in the DFT code, 4 runs (100 atoms): 20 to 27 s each on one H100.", "r²SCAN+rVV10 force constants in the DFT code, along moves proposed by the learned potential PET-MAD-S 1.6, 4 runs (100 atoms): 143 to 233 s each on 16 vCPUs (AMD EPYC)."]}